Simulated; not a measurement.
{"formula": "Ba2GaO3F", "space_group": "P4/nmm", "property": "refractive index and optical absorption", "method": {"name": "r²SCAN by independent particles, moved to HSE06's gap, without excitons, local fields, phonons or spin–orbit coupling", "program": "dft", "known_error": "In our tests on 54 crystals with direct gaps over 1.2 eV, it missed the refractive index measured below the gap by 3% on average, while Abbe numbers were about a quarter too high, and absorption near the edge was often only half the measured."}, "notes": ["The onsets share the error of HSE06's gap. In our tests on 31 oxides and halides of Zn, Cd, Ga, In, Ge, Sn or Sb, HSE06's gap was nearly always narrower than the measured one, by 0.55 eV on average.", "The remaining notes are on the crystal's structure and ground state.", "The gap in r²SCAN is typically 20 to 30% too narrow, by our tests."], "structure": {"origin_choice": 2, "cell": {"a": 3.933, "c": 14.173}, "sites": [["Ba", "2c", 0.25, 0.25, 0.1031], ["Ba", "2c", 0.25, 0.25, 0.3775], ["Ga", "2c", 0.25, 0.25, 0.7762], ["O", "2c", 0.25, 0.25, 0.9095], ["O", "4f", 0.75, 0.25, 0.2497], ["F", "2c", 0.25, 0.25, 0.5725]], "relaxed_in": "r²SCAN", "starting_structure": "a calculated one from the Open Quantum Materials Database"}, "values": {"refractive_index_at_long_wavelengths": 1.87, "electronic_permittivity": 3.51, "refractive_index_at_589_nm": 1.9, "refractive_index_at_589_nm_by_polarisation": {"across c": 1.91, "along c": 1.88}, "birefringence_at_long_wavelengths": 0.024, "birefringence_at_589_nm": 0.03, "abbe_number": 38, "onset_of_direct_absorption_at_1_per_μm_eV": 4.35, "onset_above_band_gap_eV": 0.53, "onset_of_direct_absorption_at_10_per_μm_eV": 5.78, "direct_absorption_at_589_nm_per_μm": 0, "efficiency_of_an_ideal_solar_cell_0.5_μm_thick_by_direct_absorption_percent": 0.0}, "ground_state": {"method": "r²SCAN", "program": "dft", "energy_above_hull_meV_per_atom": 42, "magnetic_order": "none"}, "notes_on_the_results": {"notes": ["Every transition is moved up by 1.02 eV, which makes the least direct gap 4.27 eV, as in HSE06. The band gap in HSE06 is 3.82 eV, and without phonons nothing is absorbed between the two.", "The transition across r²SCAN's least direct gap, at Γ, is forbidden or nearly so: its Kane energy 2|p|²/m is under 0.01 eV. The first transition at that point whose mean Kane energy is 1 eV or more lies 0.08 eV higher.", "Some polarisation reaches 1 per μm at 4.34 eV, and at 4.78 eV all of them do, a spread of 0.43 eV. By axis, it is first reached at 4.34 eV across c and 4.78 eV along c.", "Up to 11 eV, the mean ε₂, smoothed by 0.1 eV, has peaks of 4.8 at 8.9 eV and 4.8 at 10.6 eV."]}, "run_times": {"this_property": ["HSE06 single point with band energies (14 atoms, 50 k-points, bands at 2 k-points): 23 s on 16 vCPUs (AMD EPYC).", "r²SCAN single point with independent-particle optics, 2 runs (14 atoms, 72 k-points): 13 s (1 k-point for the optics, 44 empty bands) and 6.1 min (66 empty bands, k·p interpolation between the k-points) on 4 vCPUs (AMD EPYC).", "Together these used 31 vCPU-minutes."]}}